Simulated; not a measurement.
{"material": "amorphous SiO₂/largely crystalline HfO₂ with an oxide layer of 50% Dy and 50% Ga", "family": "dipole layers between amorphous silica and largely crystalline hafnia", "design": {"dopant": "Ga", "codopant": "Dy", "share": 50}, "added_cations_1e14_per_cm2": {"Dy": 3.63, "Ga": 3.63}, "method": "Learned potentials made this structure. NEP89 quenched the two films, and PET-MAD relaxed them, and then, with every mass set to 25 u, melted the middle of the stack at 5000 K, held it at 3200 K for 4.5 ps, cooled it to 1400 K in 9 ps and then to 100 K, and relaxed it. r²SCAN in our DFT code at 500 eV (PAW, Γ point, dipole correction) then relaxed it for up to 12 steps, towards 0.12 eV/Å. Atoms tagged 0 stayed where the potentials put them, and those tagged 2 moved as one body. The undoped stacks' and crystalline oxides' values were calculated beforehand in our DFT code, with the same PAW files. A threshold shift is the vacuum step of a blank, which is the same stack with a layer of HfO₂, less this stack's. The learned potential is poor for open 4f shells, so it melted Y in place of Dy, and only the DFT relaxation tells the two apart. There Dy is trivalent, with its 4f electrons held in the core, so their levels are left out of the gap.", "check_against_measurements": "This method missed its check: for six elements, differences between mean shifts were 0.32 V off, where 0.25 was allowed and predicting no change gives 0.44. That supports a large change's direction, and not its size. The other quantities are unchecked. Measured with Dy alone, in other stacks: about −0.25 V from a 1 nm cap, of which an unknown share reached the interface (Van Elshocht et al., Journal of Vacuum Science and Technology B 27, 209, 2009). No measured shift was compared for Ga.", "limits": "There is no silicon channel, gate metal or fixed charge, and the layer was put at the interface by hand. The potentials have no explicit long-range electrostatics. PET-MAD's energies favour large dipoles more than r²SCAN's do, so it probably exaggerates differences between layers. The slab's free faces can set its gap. The melt's height is fixed by an assumed volume for each oxide, which the added thickness mostly repeats.", "note": "This is one small glass. Its step scatters from glass to glass by 0.6 to 1.2 V, depending on the layer, so only the mean of many is a prediction. A state's shares are as our DFT code divides it among the atoms, and another division would give other shares.", "caution": "Some of these results are doubtful; see the notes after them.", "zero_of_the_shifts": "The blank only adds HfO₂ to HfO₂, which should shift nothing, yet its vacuum step lies 0.26 ± 0.05 V from that of the stack with no layer, for an unknown cause. So the zero of these shifts is unsure by about that much, and those from the blank were mostly more negative than the measured ones. This layer's mean shift is negative from the blank and positive from the stack with no layer, so the calculation doesn't show which way it moves a threshold.", "threshold_shift_of_all_cells_V": {"mean": -0.204, "standard_error": 0.069, "cells": 127, "mean_from_the_stack_with_no_layer": 0.061}, "r2SCAN": {"vacuum_step_hafnia_less_silica_eV": -3.077, "slab_gap_eV": 1.661, "highest_filled_state_shares": {"Si": 0.06, "O": 0.93, "Hf": 0.0, "Dy": 0.0, "Ga": 0.0}, "lowest_empty_state_shares": {"Si": 0.0, "O": 0.4, "Hf": 0.58, "Dy": 0.0, "Ga": 0.01}, "threshold_shift_V": 0.994, "largest_force_left_eV_per_angstrom": 0.173, "dopants": {"Dy": {"effective_coordination_number": 5.56, "oxygen_bond_angstrom": 2.307, "share_of_its_oxygens_on_Si": 0.44, "share_of_its_oxygens_on_Hf": 0.5}, "Ga": {"effective_coordination_number": 3.98, "oxygen_bond_angstrom": 1.856, "share_of_its_oxygens_on_Si": 0.38, "share_of_its_oxygens_on_Hf": 0.56}}, "Si_O_Si_bridges": 43, "oxygens_on_one_Si": 10, "O_O_bonds": 0}, "structure_from_the_learned_potentials": {"cell_angstrom": [10.5, 10.5, 29.0], "elements": "Si Si Si O O Si O Si O O O O O Si O Si O Si O O O Si O O Si O O O O O Si Si Si O Si Si O Si O O O O Si O Si O O O O O Si Si O O O Si Si O O O Si O O Si O O O O O O O O Hf O O O Hf O O O O O O O O O O O Hf Hf O O O O Hf O Hf Hf Hf Hf Hf O O O O Hf O Hf O Hf Hf O O O O Hf O O Hf O Hf Hf Hf O O Hf Hf O Hf Hf O O O O Hf O O O O O O O O O Dy Ga O O O O Dy Ga O Dy Ga O O Ga O Dy O O O O", "tags": "10000010011110101010001000001111110011000001101000111111111011110110100012221221221222211111122111212121121212221121112221122111221221211122122111111111111111111111", "positions_angstrom": [[3.087, 6.995, 11.791], [4.351, 6.326, 8.88], [2.448, 8.462, 8.031], [2.838, 4.144, 6.191], [7.627, 9.33, 5.333], [5.653, 1.527, 7.78], [5.204, 0.699, 9.072], [7.677, 0.293, 6.028], [6.146, 0.677, 6.461], [0.63, 4.024, 12.935], [8.81, 5.106, 12.162], [3.735, 6.488, 10.405], [1.998, 8.187, 12.045], [7.079, 5.138, 6.133], [5.68, 9.733, 13.077], [1.261, 4.443, 6.441], [1.742, 4.496, 10.57], [0.442, 7.311, 6.382], [4.694, 9.111, 10.653], [1.574, 8.473, 6.647], [0.241, 3.421, 5.64], [9.214, 2.897, 5.956], [8.756, 3.125, 13.926], [8.537, 1.519, 5.297], [8.112, 7.9, 5.963], [5.745, 7.101, 8.722], [7.882, 7.853, 7.584], [10.353, 6.924, 7.832], [9.672, 4.118, 9.918], [1.068, 9.988, 13.888], [10.483, 7.667, 9.316], [0.8, 9.309, 12.404], [9.185, 5.474, 10.641], [10.41, 6.525, 10.499], [7.291, 6.694, 8.573], [4.309, 4.074, 6.869], [3.509, 0.807, 13.61], [6.535, 0.605, 12.775], [3.362, 9.729, 8.379], [4.557, 2.524, 7.182], [8.149, 4.062, 5.572], [8.451, 0.153, 7.445], [8.473, 1.536, 8.314], [9.343, 8.733, 9.753], [4.056, 10.318, 9.739], [7.405, 5.312, 7.725], [1.522, 8.157, 9.359], [3.285, 7.091, 7.945], [7.002, 2.208, 8.383], [9.685, 7.836, 5.529], [5.528, 8.584, 11.94], [9.611, 4.454, 13.438], [7.929, 6.236, 9.969], [2.742, 5.653, 12.698], [1.015, 2.224, 9.8], [0.292, 0.744, 9.804], [3.802, 1.561, 12.239], [9.18, 1.16, 9.728], [0.797, 10.424, 8.574], [4.376, 4.826, 8.304], [2.023, 4.236, 12.13], [4.482, 7.46, 12.662], [3.102, 3.041, 12.32], [0.712, 3.77, 9.512], [0.984, 4.418, 8.06], [3.345, 0.774, 10.867], [9.801, 8.727, 12.632], [9.368, 2.627, 7.554], [7.9, 0.238, 11.99], [7.318, 6.586, 5.399], [1.026, 5.926, 5.803], [5.529, 4.662, 5.944], [1.365, 10.123, 19.557], [3.814, 6.439, 21.881], [6.302, 1.193, 23.64], [3.814, 9.938, 21.882], [6.201, 3.083, 19.557], [6.344, 6.439, 21.683], [1.097, 6.435, 21.704], [4.756, 3.124, 18.147], [6.301, 4.69, 23.637], [3.502, 1.185, 23.701], [5.408, 1.074, 19.802], [8.741, 8.187, 23.703], [1.056, 4.686, 23.66], [6.302, 8.196, 23.633], [9.071, 2.932, 21.889], [7.892, 2.51, 18.646], [6.317, 6.514, 19.638], [3.857, 8.092, 17.387], [5.25, 8.27, 20.092], [9.973, 6.309, 18.159], [5.042, 4.783, 20.041], [6.343, 9.946, 21.679], [2.353, 6.436, 23.284], [8.668, 0.843, 16.204], [1.025, 6.29, 19.578], [9.019, 4.388, 18.309], [10.189, 1.184, 22.183], [9.189, 1.047, 18.098], [7.594, 9.937, 23.268], [2.94, 9.544, 18.493], [1.098, 9.937, 21.703], [7.078, 1.009, 14.252], [10.354, 4.556, 20.018], [2.353, 2.935, 23.283], [5.925, 7.684, 15.301], [10.186, 4.684, 22.186], [3.607, 5.968, 16.202], [7.594, 6.437, 23.27], [2.353, 9.936, 23.284], [9.071, 9.935, 21.887], [0.288, 8.214, 19.959], [5.347, 9.591, 17.755], [6.346, 2.935, 21.681], [1.31, 2.976, 19.501], [2.528, 1.404, 19.297], [7.882, 7.665, 19.55], [7.594, 2.933, 23.27], [3.501, 8.186, 23.7], [4.932, 4.689, 22.164], [3.702, 4.967, 18.164], [4.675, 6.374, 14.632], [1.098, 2.93, 21.701], [3.817, 2.938, 21.885], [9.208, 8.302, 18.306], [4.228, 0.955, 17.87], [2.396, 4.689, 19.773], [4.932, 8.19, 22.162], [4.934, 1.188, 22.163], [0.028, 9.946, 18.041], [1.057, 8.188, 23.661], [8.74, 4.683, 23.701], [7.898, 10.111, 18.761], [10.187, 8.187, 22.186], [8.332, 8.255, 16.543], [0.631, 2.037, 14.979], [3.33, 8.858, 15.646], [1.058, 1.188, 23.66], [8.744, 1.183, 23.702], [10.481, 1.213, 20.007], [9.071, 6.436, 21.891], [3.5, 4.688, 23.698], [5.713, 1.344, 16.54], [9.574, 1.033, 14.057], [1.54, 2.496, 16.362], [7.507, 4.807, 19.521], [9.589, 5.587, 14.563], [2.205, 3.688, 17.516], [5.198, 6.503, 18.0], [6.925, 2.963, 15.389], [2.612, 10.392, 14.871], [2.752, 1.043, 16.428], [6.75, 9.927, 16.01], [8.514, 9.049, 11.341], [5.472, 1.693, 12.175], [6.979, 8.045, 11.615], [6.262, 9.801, 19.638], [7.934, 4.531, 16.673], [7.857, 6.368, 15.451], [10.404, 2.791, 17.897], [6.038, 4.975, 14.677], [0.587, 0.066, 11.345], [2.54, 6.838, 18.425]]}, "structure_after_r2SCAN": {"cell_angstrom": [10.5, 10.5, 29.0], "elements": "Si Si Si O O Si O Si O O O O O Si O Si O Si O O O Si O O Si O O O O O Si Si Si O Si Si O Si O O O O Si O Si O O O O O Si Si O O O Si Si O O O Si O O Si O O O O O O O O Hf O O O Hf O O O O O O O O O O O Hf Hf O O O O Hf O Hf Hf Hf Hf Hf O O O O Hf O Hf O Hf Hf O O O O Hf O O Hf O Hf Hf Hf O O Hf Hf O Hf Hf O O O O Hf O O O O O O O O O Dy Ga O O O O Dy Ga O Dy Ga O O Ga O Dy O O O O", "tags": "10000010011110101010001000001111110011000001101000111111111011110110100012221221221222211111122111212121121212221121112221122111221221211122122111111111111111111111", "positions_angstrom": [[3.032, 7.098, 11.709], [4.351, 6.326, 8.88], [2.448, 8.462, 8.031], [2.838, 4.144, 6.191], [7.627, 9.33, 5.333], [5.653, 1.527, 7.78], [5.256, 0.668, 9.051], [7.677, 0.293, 6.028], [6.146, 0.677, 6.461], [0.751, 4.13, 12.723], [8.924, 5.4, 12.313], [3.769, 6.561, 10.392], [1.841, 8.163, 11.965], [7.079, 5.138, 6.133], [5.788, 9.873, 13.094], [1.261, 4.443, 6.441], [1.86, 4.603, 10.44], [0.442, 7.311, 6.382], [4.723, 9.248, 10.694], [1.574, 8.473, 6.647], [0.241, 3.421, 5.64], [9.214, 2.897, 5.956], [8.974, 3.264, 13.819], [8.537, 1.519, 5.297], [8.112, 7.9, 5.963], [5.745, 7.101, 8.722], [7.882, 7.853, 7.584], [10.353, 6.924, 7.832], [9.708, 4.201, 10.055], [0.928, 9.866, 13.825], [10.5, 7.697, 9.278], [0.639, 9.248, 12.343], [9.217, 5.586, 10.704], [10.44, 6.607, 10.513], [7.291, 6.694, 8.573], [4.309, 4.074, 6.869], [3.41, 0.658, 13.234], [6.524, 0.704, 12.338], [3.362, 9.729, 8.379], [4.557, 2.524, 7.182], [8.149, 4.062, 5.572], [8.451, 0.153, 7.445], [8.473, 1.536, 8.314], [9.319, 8.724, 9.668], [4.052, 10.358, 9.677], [7.405, 5.312, 7.725], [1.541, 8.147, 9.356], [3.285, 7.091, 7.945], [7.002, 2.208, 8.383], [9.685, 7.836, 5.529], [5.504, 8.683, 11.985], [9.873, 4.558, 13.429], [7.931, 6.279, 10.0], [2.87, 5.703, 12.616], [0.984, 2.304, 9.94], [0.296, 0.803, 9.784], [3.731, 1.581, 12.004], [9.194, 1.239, 9.731], [0.839, 10.483, 8.611], [4.376, 4.826, 8.304], [2.159, 4.315, 11.98], [4.34, 7.67, 12.601], [3.175, 3.1, 12.224], [0.723, 3.827, 9.53], [0.984, 4.418, 8.06], [3.219, 0.873, 10.627], [9.604, 8.707, 12.539], [9.368, 2.627, 7.554], [7.478, 0.046, 11.259], [7.318, 6.586, 5.399], [1.026, 5.926, 5.803], [5.529, 4.662, 5.944], [1.617, 10.231, 18.811], [4.11, 6.528, 21.128], [6.597, 1.282, 22.887], [4.11, 10.028, 21.13], [6.537, 3.167, 18.779], [6.639, 6.529, 20.93], [1.392, 6.524, 20.951], [5.08, 3.194, 17.398], [6.596, 4.78, 22.884], [3.797, 1.274, 22.948], [5.728, 1.177, 19.091], [9.036, 8.276, 22.95], [1.351, 4.775, 22.907], [6.597, 8.285, 22.88], [9.366, 3.021, 21.136], [8.007, 2.648, 17.491], [6.674, 6.539, 18.881], [4.231, 8.167, 16.853], [5.581, 8.317, 19.336], [10.326, 6.456, 17.376], [5.369, 4.818, 19.323], [6.638, 10.035, 20.926], [2.648, 6.526, 22.531], [8.851, 0.719, 15.535], [1.294, 6.406, 18.846], [9.285, 4.624, 17.384], [10.484, 1.273, 21.43], [9.408, 1.134, 17.354], [7.889, 10.026, 22.515], [3.311, 9.664, 17.956], [1.393, 10.026, 20.95], [7.379, 1.256, 13.575], [10.594, 4.67, 19.244], [2.648, 3.024, 22.53], [5.9, 7.633, 14.902], [10.481, 4.773, 21.433], [3.722, 5.724, 15.664], [7.889, 6.526, 22.517], [2.648, 10.026, 22.531], [9.366, 10.024, 21.134], [0.546, 8.324, 19.227], [5.679, 9.706, 17.106], [6.641, 3.024, 20.928], [1.524, 3.091, 18.79], [2.768, 1.514, 18.703], [8.201, 7.688, 18.648], [7.889, 3.023, 22.516], [3.796, 8.276, 22.947], [5.228, 4.778, 21.411], [3.963, 5.0, 17.566], [4.754, 6.219, 14.154], [1.394, 3.02, 20.948], [4.112, 3.027, 21.132], [9.502, 8.395, 17.409], [4.449, 1.018, 17.234], [2.646, 4.773, 19.152], [5.227, 8.279, 21.409], [5.229, 1.278, 21.41], [0.322, 10.058, 17.258], [1.352, 8.277, 22.908], [9.035, 4.773, 22.948], [8.239, 10.214, 18.157], [10.482, 8.276, 21.433], [8.483, 8.312, 15.744], [0.899, 2.069, 14.358], [3.379, 8.854, 15.258], [1.353, 1.277, 22.908], [9.039, 1.272, 22.949], [10.694, 1.326, 19.256], [9.366, 6.525, 21.138], [3.795, 4.777, 22.946], [5.756, 1.336, 15.735], [9.757, 1.155, 13.525], [1.704, 2.58, 15.782], [7.877, 4.821, 18.809], [9.998, 5.588, 14.63], [2.442, 3.72, 16.945], [5.458, 6.491, 17.341], [7.038, 3.085, 15.011], [2.551, 10.338, 14.568], [2.814, 1.073, 15.994], [6.871, 9.962, 15.198], [8.358, 8.932, 11.162], [5.373, 1.73, 11.882], [6.894, 7.914, 11.824], [6.567, 9.872, 18.898], [7.883, 4.973, 16.076], [7.987, 6.537, 14.479], [10.6, 2.914, 17.116], [6.194, 4.936, 14.004], [0.432, 0.114, 11.405], [2.883, 6.943, 17.842]]}, "notes_on_the_results": {"known_limit": "Where our DFT code holds a lanthanide's 4f shell in the core, it uses pslibrary's PAW files with an added f projector. That projector was set by agreement with VASP, so a repeat in VASP isn't wholly independent. "}, "run_times": ["melt and quench of 2 cells with the learned potential PET-MAD, 64 runs (164 atoms): 2,379 to 7,115 s each on 4 vCPUs (AMD EPYC, Intel Xeon).", "r²SCAN relaxation in our DFT code, 128 runs (164 atoms): 133 to 1,207 s each on 16 vCPUs (AMD EPYC, Intel Xeon).", "HSE06 single point in our DFT code, 4 runs (164 atoms): 446 to 975 s each on 16 vCPUs (AMD EPYC, Intel Xeon)."]}